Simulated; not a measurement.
{"formula": "La2MnCo2", "space_group": "Immm", "property": "altermagnetism and spin splitting", "method": {"name": "r²SCAN", "program": "dft", "known_error": "Its classing of a given order agreed with a second analysis for all 137 antiferromagnets in our tests, so it is as sure as the calculated order and structure."}, "notes": ["These values belong to the calculated collinear order, which may well not be the real one, and another order would have others.", "The remaining notes are on the crystal's structure and ground state.", "r²SCAN puts the magnetic metals Cr, Fe and Co too low in energy beside many of their compounds, so one that has been made can seem unstable, most of all where that element is among its competing phases.", "r²SCAN can give a metal moments that are too large, or that the real one lacks, and can choose the wrong order."], "caution": "The crystal's structure or ground state is in some doubt; see the notes after the results.", "structure": {"cell": {"a": 4.047, "b": 5.846, "c": 8.732}, "sites": [["La", "4i", 0, 0, 0.2987], ["Mn", "2b", 0, 0.5, 0.5], ["Co", "4g", 0, 0.2521, 0]], "relaxed_in": "r²SCAN", "starting_structure": "a calculated one from the Alexandria database"}, "values": {"is_altermagnet": false, "largest_spin_moment_within_a_sphere_μB": 3.59}, "ground_state": {"method": "r²SCAN", "program": "dft", "energy_above_hull_meV_per_atom": 185, "magnetic_order": "antiferromagnetic"}, "notes_on_the_results": {"notes": ["In the calculated order, spins are parallel out to 2.50 Å, and opposed in all of the Co–Co pairs at 2.90 Å and in none at 2.95 Å. The real crystal's pattern can be another.", "It isn't an altermagnet, since a translation takes one spin's atoms to the other's, which makes the two spins' bands the same at every k-point. None of the orders that were searched is one.", "The remaining notes are on the crystal's structure and ground state.", "In its magnetic order, a distortion strains the crystal by up to 2.4% and shifts atoms by up to 0.01 Å, which is averaged out in the structure that is given."]}}